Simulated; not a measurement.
{"formula": "Na", "space_group": "Im-3m", "property": "the elastic constants, and the bulk, shear and Young's moduli, in a hybrid", "method": {"name": "small strains in a hybrid, starting from the crystal as relaxed in r²SCAN0", "program": "dft", "run_in": "r²SCAN0", "as_run": ["There are no reliable elastic constants in r²SCAN0. The stiffness against some strain depends too strongly on the k-mesh. With 2,197 k-points on the coarse mesh in place of 1,331, some strain costs next to nothing, or lowers the energy."], "in_general": "The crystal is strained slightly along each independent direction, in the hybrid that relaxed it and its own magnetic order. Each cell's atoms are relaxed on a coarse k-mesh, and r²SCAN's change of stress on a fine one corrects for that, except in a magnetic or correlated insulator, or where a strain nearly closes r²SCAN's gap. The moduli are Hill's means at 0 K. The DFT code relaxes the crystal and each strained cell's atoms, and gives the stresses. Our own scripts combine them and fit the constants.", "caveats": ["Those differ slightly, which adds to the error of any difference between the runs, and can by itself fail a check."]}, "caution": "Some of these results are doubtful; see the notes after them.", "structure": {"cell": {"a": 4.234}, "sites": [["Na", "2a", 0, 0, 0]], "relaxed_in": "r²SCAN0", "starting_structure": "a measured one from the Crystallography Open Database"}, "values": {"bulk_modulus_in_GPa": null, "shear_modulus_in_GPa": null, "Young's_modulus_in_GPa": null}, "notes_on_the_results": {"notes": ["There are no reliable elastic constants in r²SCAN0. The stiffness against some strain depends too strongly on the k-mesh. With 2,197 k-points on the coarse mesh in place of 1,331, some strain costs next to nothing, or lowers the energy.", "A linear fit to the stresses all the same gives, in GPa, C₁₁ = 10.2, C₁₂ = 6.3, C₄₄ = 7.9 (atoms relaxed under strains of about 2%). Hill's mean of those gives a bulk modulus of 7.6 GPa and a shear modulus of 4.5 GPa. These numbers may be far off, and don't count as results."]}, "run_times": {"this_calculation": ["r²SCAN relaxation in a fixed cell for the elastic constants (1 atom, 22×22×22 k-mesh, 1 step): 5 s on 4 vCPUs (AMD EPYC).", "r²SCAN relaxation in a fixed cell for the elastic constants, 2 runs (1 atom, 22×22×22 k-mesh, 1 step): 4 s each on 16 vCPUs (AMD EPYC).", "r²SCAN0 relaxation in a fixed cell for the elastic constants, 2 runs (1 atom, 11×11×11 k-mesh, 1 step): 22 to 32 s each on 16 vCPUs (AMD EPYC).", "r²SCAN single point for the elastic constants, 4 runs (1 atom): from 4 s (11×11×11 k-mesh) to 5 s (13×13×13 k-mesh) on 4 vCPUs (AMD EPYC), summing to 18 s.", "r²SCAN single point for the elastic constants, 2 runs (1 atom, 22×22×22 k-mesh): 8 to 9 s each on 4 vCPUs (AMD EPYC).", "r²SCAN0 single point for the elastic constants, 2 runs (1 atom, 13×13×13 k-mesh): 38 to 56 s each on 16 vCPUs.", "Together these used 44 vCPU-minutes."]}}